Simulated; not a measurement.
{"formula": "BaIr2P2", "space_group": "I4/mmm", "property": "surface energy and work function", "of": {"face": "(1 0 1)", "termination": "half a plane of Ba, with Ir at 0.95 Å beneath it as cut"}, "method": {"name": "r²SCAN on a slab", "program": "dft"}, "notes": ["The cut leaves half of one plane on each side, and a face that ends in a whole plane can have very different values.", "The cut breaks 15.1 Ba–P (3.39 Å), 7.6 Ir–Ir (2.80 Å) and 7.6 Ir–P (2.36 Å) bonds per nm², for the two new faces together.", "The slab is bare and stoichiometric. A learned potential (PET-OMat) chose its cut and starting positions, from which r²SCAN relaxed it.", "The values leave out spin–orbit coupling.", "The remaining notes are on the crystal's structure and ground state.", "A real form can lie above another if it is made at high pressure or temperature. DFT can also misrank two forms, as r²SCAN puts rutile above anatase, and hcp Co above bcc."], "caution": "Some of these results are doubtful; see the notes after them.", "values": {"surface_energy_J_per_m2": null, "work_function_eV": null}, "structure": {"cell": {"a": 3.958, "c": 12.758}, "sites": [["Ba", "2a", 0, 0, 0], ["Ir", "4d", 0, 0.5, 0.25], ["P", "4e", 0, 0, 0.3504]], "relaxed_in": "r²SCAN", "starting_structure": "a measured one from the Crystallography Open Database", "slab": {"atoms": 40, "thickness_A": 15.1, "surface_cell": {"a": 6.97, "b": 7.92, "gamma": 73.5}}}, "ground_state": {"method": "r²SCAN", "program": "dft", "energy_above_hull_meV_per_atom": 28, "magnetic_order": "none"}, "notes_on_the_results": {"notes": ["Those differ slightly, which adds to the error of any difference between the runs, and can by itself fail a check.", "More than 3.5 Å below the face, neighbouring atoms move 0.5 Å against each other as the slab relaxes, so it may no longer be a piece of this crystal. So its figures are unreliable, and none is given as a value.", "The remaining notes are on the crystal's structure and ground state.", "The crystal lies 28 meV per atom above another structure of this formula, one from Alexandria in space group C2/c."], "on_the_method": {"known_error": "None applies, since it gives no value."}}, "run_times": {"this_property": ["The learned potential PET-OMat, first guess at the structure, which DFT may not use (5 atoms): 7 s on 4 vCPUs (AMD EPYC).", "The learned potential PET-OMat, screening and relaxations of candidate slabs, 3 runs (at most 112 atoms): from 48 s (1 face) to 3.4 min (12 faces) on 16 vCPUs (AMD EPYC), summing to 5.4 min.", "r²SCAN relaxation in a fixed cell, 4 runs (cell with vacuum): from 17 s (20 atoms, 49 k-points, 6 steps) to 75 s (40 atoms, 30 k-points, 9 steps) on 16 vCPUs (AMD EPYC), summing to 3.3 min.", "r²SCAN single point (20 atoms, 100 k-points, cell with vacuum): 25 s on 16 vCPUs (AMD EPYC).", "r²SCAN single point, 5 runs: from 21 s (10 atoms, 1,100 k-points) to 72 s (40 atoms, 56 k-points, cell with vacuum) on 16 vCPUs (AMD EPYC), summing to 3.5 min.", "r²SCAN single point, 2 runs (5 atoms): 58 s (2,016 k-points) and 68 s (2,254 k-points) on 4 vCPUs (AMD EPYC).", "Together these used 3.5 vCPU-hours.", "These runs were for 4 cuts of its faces together."]}}